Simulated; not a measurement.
{"material": "Tb on AlGaAs₂(110)", "family": "semiconductors under one contact", "design": {"semiconductor": "AlGaAs2", "face": "(110)", "contact": "Tb"}, "name": "Tb on AlGaAs₂(110)", "semiconductor": "AlGaAs2", "semiconductor_face": "(110)", "contact": "Tb", "contact_structure": "hcp", "contact_space_group": "P6_3/mmc", "spin": "none, so any magnetic order is left out", "terminating_element": null, "segregated_element": null, "method": "Periodic cells of alternating semiconductor and contact, each with two interfaces and its own orientation of the contact, which takes the strain. The learned potential PET-MAD chose each cell's endings and arrangement. Our DFT code then relaxed all but the semiconductor's middle in r²SCAN (PAW, 480 eV). A barrier joins r²SCAN's Fermi level to the bulk's HSE06 band edges through the electrostatic potential in that middle, with spin–orbit coupling in the valence edge. It and the interface energy are means of the cell's two interfaces. The interface energy is against the bulk semiconductor and the strained contact, whose strain energy is the learned potential's, at the chemical potentials given, which are in the middle of any range that is left free, and against the pure element for any added atoms. That with no reservoir has each cell at the potentials that favour it least, of those that the two crystals allow with the difference between the two mixed elements held as given. A relaxation has settled once its forces are under 0.12 eV/Å and the next step promises under 0.03 eV, or once they are under 0.35 eV/Å and two steps have gained under 0.03 eV.", "check_against_measurements": {"summary": "The calculated electron barriers were compared with 84 published values, for cleanly laid metals and a few silicides on 16 semiconductors, and their difference between two semiconductors under one contact was 0.42 eV off (root mean square), or 0.38 eV without two partly finished cases. Diamond, SiC, GaN and ZnO were then set aside, as their barriers had been 0.6 to 1.2 eV off in separate checks of changing the contact, and on the other eleven it was 0.30 eV off, against 0.58 eV for predicting none, with barriers that were 0.16 eV too low on average, and nearly 0.4 eV on ZnS, ZnTe and CdTe. The difference between two contacts on one III–V crystal was worse than predicting none, and so was that between two nitrides or other such compounds on Si or Ge. On Ge, counting a later comparison, six of the seven contacts that were calculated under 0.35 eV measure 0.49 to 0.60. The ordered alloys, InAs, GaSb, AlSb, AlP, BP, BAs, BeTe, CdSe, the polar faces of CdS, compound contacts on any of these but Si and Ge, hole barriers, interface energies and the effect of changing the face are unchecked.", "properties": {"electron barrier": {"bar": "missed, with an error in a change of 0.42 eV, against a bar of 0.40 and 1.50 for predicting no change, once two partly finished cases are counted", "least_change_taken_as_resolved": "0.45 eV"}}, "failed": {"a barrier's change between two contacts on one III–V crystal": "an error in a change of 0.22 eV, against a bar of 0.40 and 0.17 for predicting no change", "a barrier's change between two nitrides or other such compounds on Si or Ge": "an error in a change of 0.36 eV, against a bar of 0.40 and 0.26 for predicting no change"}}, "known_limit": "Where our DFT code holds a lanthanide's 4f shell in the core, it uses pslibrary's PAW files with an added f projector. That projector was set by agreement with VASP, so a repeat in VASP isn't wholly independent.", "notes": ["arsenic's chemical potential is against its layers as r²SCAN relaxed them, which lie much further apart than in grey arsenic", "the 4f electrons of Tb are held in the core, as for a trivalent atom", "every interface is clean and at 0 K; the search lets the outer 3 to 4 Å of each crystal mix, which for a reactive metal can take up most or all of the contact, as that may be only 11 Å thick", "the search is short and can miss the lowest arrangement, and the barriers have no image lowering or band bending", "the k-mesh is shifted to leave out the zone's centre, so states at a band's very edge aren't sampled; a negative barrier means that the Fermi level lies in the band, and its size is rough", "VASP supplied the band edges' small steps from the k-mesh to the true extrema, and the spin–orbit shift", "the learned potential was given Y in place of Tb", "the two mixed elements' chemical potentials differ as the energies of formation of AlAs and GaAs do, or as nearly as the contact allows", "AlGaAs₂ is an ordered crystal, which stands for the alloy with equal parts", "a parent compound's calculated gap is 0.2 to 0.4 eV too narrow, so this crystal's is probably narrower than the real alloy's"], "caution": "Some of these results are doubtful; see the notes after them.", "electron_barrier_eV": 0.66, "hole_barrier_eV": 1.08, "hse06_band_gap_eV": 1.74, "interface_energy_J_per_m2": -3.03, "interface_energy_with_no_reservoir_J_per_m2": -2.72, "values_are": "means over the cells", "cells_without_a_result": 0, "barrier_standard_error_eV": 0.21, "barrier_standard_error_is": "from the difference between a cell's two interfaces", "chemical_potentials_against_the_elements_eV": {"Al": -0.79, "Ga": -0.45, "As": -0.45, "Tb": 0.0}, "cells": [{"contact_face": "(0001)", "contact_strains_percent": [5.6, -6.8], "area_angstrom2": 91.0, "formula": "Al28As63Ga27Tb48", "electron_barrier_eV": 0.66, "hole_barrier_eV": 1.08, "interface_energy_J_per_m2": -3.03, "rough_electron_barriers_at_the_semiconductors_upper_and_lower_faces_from_the_field_in_its_middle_eV": [0.45, 0.87], "k_mesh": [4, 2, 1], "largest_force_eV_per_angstrom": 0.076, "relaxation_settled": true, "thickest_mixed_layer_angstrom": 7.5, "contact_atoms": 48, "contact_atoms_over_3.6_angstrom_from_the_semiconductors": 7, "structure_from_the_learned_potential": {"lattice_angstrom": [[4.015, 5.667, 0.0], [-12.044, 5.667, 0.0], [3.526, 0.987, 45.458]], "species": ["Ga", "Tb", "Tb", "Tb", "Tb", "Tb", "Tb", "Tb", "Al", "As", "As", "As", "As", "As", "Tb", "Tb", "Tb", "Tb", "Tb", "Tb", "As", "As", "As", "As", "Tb", "Ga", "Al", "Al", "Tb", "Al", "Tb", "As", "As", "As", "Ga", "As", "As", "Ga", "Ga", "Ga", "Al", "Al", "Al", "As", "Al", "As", "As", "As", "Ga", "As", "Ga", "As", "Ga", "As", "Ga", "As", "Al", "Al", "Al", "Al", "As", "As", "As", "As", "Ga", "As", "Ga", "As", "Ga", "As", "Ga", "As", "Al", "Al", "Al", "Al", "As", "As", "As", "As", "Ga", "As", "Ga", "As", "Ga", "As", "Ga", "As", "Al", "Al", "Al", "Al", "As", "As", "As", "As", "Ga", "As", "Ga", "As", "Ga", "As", "Ga", "As", "As", "As", "As", "As", "Al", "Al", "Al", "Al", "Ga", "Ga", "Ga", "Ga", "As", "As", "As", "As", "As", "Al", "As", "As", "Al", "Tb", "Tb", "Al", "Tb", "Tb", "Al", "As", "Tb", "Tb", "As", "As", "As", "Tb", "Tb", "Tb", "Ga", "Tb", "Tb", "Tb", "Tb", "Tb", "Tb", "As", "Tb", "As", "Tb", "Tb", "Tb", "Tb", "Tb", "Tb", "Tb", "Tb", "Tb", "Tb", "Tb", "Tb", "Tb", "Tb", "Tb", "Tb"], "cartesian_positions_angstrom": [[1.066, 1.876, -19.4], [-5.325, 3.83, -19.28], [-8.677, 5.276, -18.893], [-2.094, 2.38, -18.916], [-8.25, 10.756, -18.83], [-6.225, 7.648, -18.672], [0.559, 4.68, -18.405], [-2.76, 5.863, -18.329], [-9.061, 8.057, -17.727], [-3.568, 8.422, -18.16], [-6.317, 10.025, -16.819], [-5.579, 5.506, -16.892], [2.0, 6.222, -16.542], [-1.396, 4.12, -16.442], [0.494, 1.778, -16.255], [-4.09, 3.254, -16.064], [-8.227, 5.808, -15.328], [-4.917, 7.862, -15.512], [-8.507, 9.752, -15.118], [0.063, 5.606, -14.416], [-10.788, 6.196, -13.813], [-7.06, 7.678, -13.565], [-3.838, 2.724, -13.324], [-3.572, 9.294, -13.597], [-1.128, 1.78, -12.577], [2.269, 4.574, -12.523], [-2.106, 7.477, -12.677], [-9.397, 7.753, -12.445], [-5.901, 5.363, -12.246], [-2.76, 4.857, -12.365], [-5.905, 9.776, -11.884], [-0.303, 4.346, -11.855], [-10.101, 6.883, -10.199], [-5.903, 7.242, -10.123], [3.676, 5.439, -10.22], [-2.087, 1.503, -9.982], [-1.99, 7.317, -10.118], [-3.823, 5.7, -10.061], [-0.07, 5.794, -9.872], [-7.914, 5.521, -10.13], [-10.051, 8.395, -8.122], [-5.993, 8.484, -8.019], [-2.001, 2.856, -7.986], [-8.052, 9.847, -8.104], [-1.998, 8.585, -8.003], [-3.982, 4.295, -8.047], [0.017, 4.223, -8.007], [-8.029, 4.278, -7.998], [-8.029, 5.667, -6.022], [-6.022, 7.089, -6.022], [-4.015, 5.667, -6.022], [-2.007, 7.089, -6.022], [4.015, 5.667, -6.022], [-10.037, 7.089, -6.022], [0.0, 5.667, -6.022], [-2.007, 1.422, -6.022], [-6.022, 8.5, -4.015], [-6.022, 2.833, -4.015], [2.007, 2.833, -4.015], [-2.007, 2.833, -4.015], [-8.029, 4.245, -4.015], [-4.015, 4.245, -4.015], [-8.029, 9.911, -4.015], [0.0, 4.245, -4.015], [-8.029, 5.667, -2.007], [-6.022, 7.089, -2.007], [-4.015, 5.667, -2.007], [-2.007, 7.089, -2.007], [4.015, 5.667, -2.007], [-10.037, 7.089, -2.007], [0.0, 5.667, -2.007], [-2.007, 1.422, -2.007], [-6.022, 8.5, 0.0], [-6.022, 2.833, 0.0], [-10.037, 8.5, 0.0], [-2.007, 2.833, 0.0], [-8.029, 4.245, 0.0], [-4.015, 4.245, 0.0], [-8.029, 9.911, 0.0], [0.0, 4.245, 0.0], [-8.029, 5.667, 2.007], [-6.022, 7.089, 2.007], [-4.015, 5.667, 2.007], [-2.007, 7.089, 2.007], [4.015, 5.667, 2.007], [-10.037, 7.089, 2.007], [0.0, 5.667, 2.007], [-2.007, 1.422, 2.007], [-6.022, 8.5, 4.015], [-6.022, 2.833, 4.015], [-10.037, 8.5, 4.015], [-2.007, 2.833, 4.015], [-8.029, 4.245, 4.015], [-4.015, 4.245, 4.015], [-8.029, 9.911, 4.015], [0.0, 4.245, 4.015], [-8.029, 5.667, 6.022], [-6.022, 7.089, 6.022], [-4.015, 5.667, 6.022], [-2.007, 7.089, 6.022], [4.015, 5.667, 6.022], [-10.037, 7.089, 6.022], [0.0, 5.667, 6.022], [-2.007, 1.422, 6.022], [-4.041, 4.131, 7.936], [-8.033, 9.916, 8.003], [-8.057, 4.205, 8.03], [0.041, 4.256, 8.047], [-2.053, 8.44, 8.032], [-6.058, 8.48, 8.05], [-1.961, 2.823, 8.07], [-10.02, 8.49, 8.059], [-4.231, 5.607, 9.809], [-7.935, 11.379, 9.913], [0.194, 5.73, 9.995], [-8.182, 5.524, 10.078], [-2.051, 6.957, 10.03], [-6.198, 7.064, 10.112], [-9.98, 7.245, 10.176], [-1.902, 1.633, 10.249], [-4.756, 4.22, 11.796], [-5.025, 9.663, 11.884], [-7.621, 9.996, 11.993], [0.476, 4.662, 12.284], [-2.617, 8.314, 12.162], [-2.27, 5.283, 12.366], [0.244, 1.865, 12.381], [-4.944, 6.969, 12.413], [-8.0, 7.189, 12.961], [0.474, 7.549, 12.932], [2.57, 5.278, 13.533], [-7.973, 4.47, 14.072], [-5.298, 4.897, 14.646], [-6.677, 10.331, 14.677], [-2.566, 4.097, 14.91], [-10.494, 7.516, 15.005], [-6.642, 7.625, 15.509], [-3.086, 7.503, 15.118], [0.163, 4.664, 15.26], [-1.264, 1.465, 15.815], [-0.237, 7.69, 15.978], [-8.084, 5.489, 16.766], [-9.037, 8.991, 17.108], [-2.755, 4.404, 17.729], [-5.371, 7.82, 17.977], [-5.916, 3.358, 18.151], [-11.138, 6.181, 18.195], [-0.079, 3.322, 18.145], [0.476, 6.175, 18.43], [-2.42, 6.648, 19.548], [1.672, 3.434, 20.542], [-1.0, 0.924, 21.01], [-4.336, 2.193, 21.207], [-3.5, 8.986, 21.189], [-6.777, 9.481, 20.872], [-1.644, 4.339, 21.204], [-4.877, 5.67, 20.703], [-8.25, 6.438, 20.072], [-8.546, 9.842, 23.716], [-10.174, 6.667, 23.114], [0.511, 5.515, 23.621], [-2.931, 6.602, 23.555], [-5.089, 9.234, 24.325], [-1.054, 2.195, 24.127], [-4.455, 3.532, 24.247], [-6.829, 6.338, 23.483]]}, "structure_relaxed_in_r2scan": {"lattice_angstrom": [[4.015, 5.667, 0.0], [-12.044, 5.667, 0.0], [3.559, 0.926, 45.39]], "species": ["Ga", "Tb", "Tb", "Tb", "Tb", "Tb", "Tb", "Tb", "Al", "As", "As", "As", "As", "As", "Tb", "Tb", "Tb", "Tb", "Tb", "Tb", "As", "As", "As", "As", "Tb", "Ga", "Al", "Al", "Tb", "Al", "Tb", "As", "As", "As", "Ga", "As", "As", "Ga", "Ga", "Ga", "Al", "Al", "Al", "As", "Al", "As", "As", "As", "Ga", "As", "Ga", "As", "Ga", "As", "Ga", "As", "Al", "Al", "Al", "Al", "As", "As", "As", "As", "Ga", "As", "Ga", "As", "Ga", "As", "Ga", "As", "Al", "Al", "Al", "Al", "As", "As", "As", "As", "Ga", "As", "Ga", "As", "Ga", "As", "Ga", "As", "Al", "Al", "Al", "Al", "As", "As", "As", "As", "Ga", "As", "Ga", "As", "Ga", "As", "Ga", "As", "As", "As", "As", "As", "Al", "Al", "Al", "Al", "Ga", "Ga", "Ga", "Ga", "As", "As", "As", "As", "As", "Al", "As", "As", "Al", "Tb", "Tb", "Al", "Tb", "Tb", "Al", "As", "Tb", "Tb", "As", "As", "As", "Tb", "Tb", "Tb", "Ga", "Tb", "Tb", "Tb", "Tb", "Tb", "Tb", "As", "Tb", "As", "Tb", "Tb", "Tb", "Tb", "Tb", "Tb", "Tb", "Tb", "Tb", "Tb", "Tb", "Tb", "Tb", "Tb", "Tb", "Tb"], "cartesian_positions_angstrom": [[1.066, 1.915, -19.34], [-5.278, 3.779, -19.401], [-8.573, 5.283, -18.827], [-2.056, 2.386, -18.927], [-8.219, 10.763, -18.815], [-6.192, 7.646, -18.765], [0.571, 4.735, -18.35], [-2.755, 5.818, -18.363], [-9.037, 8.07, -17.716], [-3.517, 8.404, -18.096], [-6.345, 9.966, -16.812], [-5.674, 5.475, -16.96], [2.007, 6.26, -16.455], [-1.436, 4.099, -16.401], [0.503, 1.86, -16.191], [-4.202, 3.145, -16.187], [-8.246, 5.789, -15.309], [-4.942, 7.846, -15.552], [-8.538, 9.772, -15.069], [-0.026, 5.633, -14.398], [-10.814, 6.164, -13.783], [-7.085, 7.643, -13.544], [-3.882, 2.839, -13.358], [-3.601, 9.261, -13.582], [-1.214, 1.798, -12.667], [2.186, 4.549, -12.503], [-2.101, 7.526, -12.67], [-9.452, 7.754, -12.458], [-5.922, 5.319, -12.225], [-2.734, 4.879, -12.261], [-5.912, 9.746, -11.866], [-0.306, 4.28, -11.829], [-10.028, 6.887, -10.168], [-5.891, 7.238, -10.098], [3.738, 5.435, -10.229], [-2.058, 1.466, -10.011], [-1.978, 7.34, -10.103], [-3.84, 5.745, -10.015], [-0.07, 5.796, -9.89], [-7.896, 5.561, -10.082], [-10.033, 8.41, -8.124], [-6.003, 8.5, -8.015], [-1.996, 2.841, -8.016], [-8.048, 9.873, -8.068], [-1.987, 8.588, -7.995], [-3.973, 4.294, -8.024], [0.014, 4.224, -8.011], [-8.018, 4.273, -7.986], [-8.029, 5.667, -6.022], [-6.022, 7.089, -6.022], [-4.015, 5.667, -6.022], [-2.007, 7.089, -6.022], [4.015, 5.667, -6.022], [-10.037, 7.089, -6.022], [0.0, 5.667, -6.022], [-2.007, 1.422, -6.022], [-6.022, 8.5, -4.015], [-6.022, 2.833, -4.015], [2.007, 2.833, -4.015], [-2.007, 2.833, -4.015], [-8.029, 4.245, -4.015], [-4.015, 4.245, -4.015], [-8.029, 9.911, -4.015], [0.0, 4.245, -4.015], [-8.029, 5.667, -2.007], [-6.022, 7.089, -2.007], [-4.015, 5.667, -2.007], [-2.007, 7.089, -2.007], [4.015, 5.667, -2.007], [-10.037, 7.089, -2.007], [0.0, 5.667, -2.007], [-2.007, 1.422, -2.007], [-6.022, 8.5, 0.0], [-6.022, 2.833, 0.0], [-10.037, 8.5, 0.0], [-2.007, 2.833, 0.0], [-8.029, 4.245, 0.0], [-4.015, 4.245, 0.0], [-8.029, 9.911, 0.0], [0.0, 4.245, 0.0], [-8.029, 5.667, 2.007], [-6.022, 7.089, 2.007], [-4.015, 5.667, 2.007], [-2.007, 7.089, 2.007], [4.015, 5.667, 2.007], [-10.037, 7.089, 2.007], [0.0, 5.667, 2.007], [-2.007, 1.422, 2.007], [-6.022, 8.5, 4.015], [-6.022, 2.833, 4.015], [-10.037, 8.5, 4.015], [-2.007, 2.833, 4.015], [-8.029, 4.245, 4.015], [-4.015, 4.245, 4.015], [-8.029, 9.911, 4.015], [0.0, 4.245, 4.015], [-8.029, 5.667, 6.022], [-6.022, 7.089, 6.022], [-4.015, 5.667, 6.022], [-2.007, 7.089, 6.022], [4.015, 5.667, 6.022], [-10.037, 7.089, 6.022], [0.0, 5.667, 6.022], [-2.007, 1.422, 6.022], [-4.043, 4.148, 7.937], [-8.037, 9.925, 8.002], [-8.079, 4.192, 7.998], [0.031, 4.281, 8.048], [-2.059, 8.456, 8.033], [-6.074, 8.456, 8.065], [-1.966, 2.833, 8.078], [-10.033, 8.504, 8.06], [-4.265, 5.627, 9.817], [-7.949, 11.412, 9.91], [0.184, 5.755, 10.018], [-8.206, 5.505, 10.044], [-2.085, 6.99, 10.037], [-6.238, 7.058, 10.102], [-9.978, 7.253, 10.15], [-1.906, 1.64, 10.235], [-4.752, 4.22, 11.795], [-5.067, 9.655, 11.89], [-7.617, 10.046, 11.99], [0.492, 4.694, 12.296], [-2.607, 8.34, 12.229], [-2.265, 5.311, 12.361], [0.298, 1.88, 12.432], [-4.969, 7.053, 12.496], [-7.988, 7.137, 12.844], [0.521, 7.599, 12.951], [2.576, 5.304, 13.519], [-7.968, 4.438, 14.078], [-5.295, 4.933, 14.641], [-6.676, 10.247, 14.683], [-2.524, 4.178, 14.905], [-10.432, 7.434, 15.063], [-6.618, 7.572, 15.468], [-3.041, 7.448, 15.153], [0.238, 4.656, 15.335], [-1.26, 1.516, 15.802], [-0.2, 7.717, 16.011], [-8.094, 5.488, 16.784], [-9.029, 9.021, 17.146], [-2.78, 4.476, 17.72], [-5.444, 7.961, 17.951], [-5.936, 3.298, 18.111], [-11.158, 6.174, 18.219], [-0.107, 3.386, 18.162], [0.564, 6.238, 18.506], [-2.427, 6.638, 19.675], [1.696, 3.439, 20.56], [-0.945, 0.828, 21.124], [-4.382, 2.282, 21.182], [-3.561, 9.096, 21.066], [-6.762, 9.49, 20.932], [-1.638, 4.24, 21.13], [-4.973, 5.674, 20.582], [-8.256, 6.532, 20.01], [-8.468, 9.848, 23.726], [-10.076, 6.684, 23.154], [0.56, 5.452, 23.493], [-2.911, 6.604, 23.372], [-5.09, 9.23, 24.267], [-1.01, 2.132, 24.102], [-4.34, 3.5, 24.218], [-6.693, 6.223, 23.486]]}}], "notes_on_the_results": {"notes": ["in cell 1 the two interfaces together are rich in the semiconductor's anions, as the search could choose among a face's endings and add atoms; a real contact with fewer to draw on could have another barrier", "in its cell the two crystals have mixed, so the interface isn't abrupt: the barrier there is that of the mixed layer found, and not of the contact's own crystal and face, and the interface energy includes the heat of that reaction, as far as this thin cell and short search let it go", "the search could add or remove atoms at the chemical potentials given, as if from a reservoir, and the interface energy includes what that gained; had the two crystals been their only source, with pure elements left over or the alloy's proportions shifted, the same cells would give −2.72 J/m², or less if those elements reacted in turn", "in cell 1 the thin contact has sheared, changed its structure or lost its order, as most atoms in its middle have left its crystal's sites, and the interface energy includes what that gained"]}, "run_times": ["structure search with the learned potential PET-MAD, 3 runs (166 to 210 atoms): 916 to 1,055 s each on 16 vCPUs (AMD EPYC).", "r²SCAN relaxation in our DFT code (166 atoms): 340 s on 16 vCPUs (AMD EPYC).", "r²SCAN single point in our DFT code (166 atoms): 268 s on 60 vCPUs (AMD EPYC)."]}